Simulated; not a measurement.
{"formula": "Li4PmDy3Se8", "space_group": "R-3m", "property": "relaxed structure and formation energy", "method": {"name": "r²SCAN", "program": "our DFT code", "known_error": "On compounds of trivalent lanthanides with 4f in the core in our tests, it missed measured volumes by 1.5% and five formation enthalpies by 0.1 eV per atom on average. Its competing phases and elements may have used any of our builds. Put on one zero, their energies agreed within 0.13 meV per atom in nine of ten, but about one magnetic run in fifty ended in another state."}, "notes": ["A learned potential took the relaxation's first steps, and DFT finished it. No distortion of lower symmetry was looked for, except any that an order of spins or orbitals brings, so the crystal may be unstable against one.", "The hull is built from a list of measured and predicted phases of these elements, in the same method. Most of those were relaxed by a learned potential and then loosely by DFT, which in a few left the potential's cell as it was.", "The density takes Pm's mass number as 145.", "A label such as Li1 counts that element's sites, in the structure's order.", "The formation energy is relative to bcc Li, double hcp Pm, hcp Dy (taken without spin, though weak 5d moments would lower that metal by about 20 meV per atom in r²SCAN with 4f frozen) and trigonal Se.", "Our list of phases has no other structure of this formula, so none was compared.", "Pm and Dy are calculated as trivalent, with their 4f electrons held in the core, so those moments and levels are left out. Their PAW files are pslibrary's, regenerated with an added f projector that was set by agreement with VASP.", "Holding 4f in the core leaves false steps in formation energy from one lanthanide to the next. The energy above the hull mostly cancels these steps. A frozen 4f shell overstates the lanthanides' contraction. In our r²SCAN tests against measured cells, insulators' volumes were typically 2% too large with Pr or Nd and 1 to 2% too small with Dy to Tm, against 0.5% too large with Y, La or Lu.", "Promethium has no stable isotope, so this crystal is radioactive.", "The gap in r²SCAN is typically 20 to 30% too narrow, by our tests."], "caution": "Some of these results are doubtful; see the notes after them.", "structure": {"cell": {"a": 8.168, "c": 19.493}, "sites": [["Li", "3a", 0, 0, 0], ["Li", "9e", 0.5, 0, 0], ["Pm", "3b", 0, 0, 0.5], ["Dy", "9d", 0.5, 0, 0.5], ["Se", "6c", 0, 0, 0.2501], ["Se", "18h", 0.1636, 0.8364, 0.0822]], "relaxed_in": "r²SCAN", "before_relaxation": {"source": "a calculated one from the Alexandria database", "space_group": "R-3m", "cell": {"a": 8.194, "c": 19.52}, "sites": [["Li", "3a", 0, 0, 0], ["Li", "9e", 0.5, 0, 0], ["Pm", "3b", 0, 0, 0.5], ["Dy", "9d", 0.5, 0, 0.5], ["Se", "6c", 0, 0, 0.2507], ["Se", "18h", 0.1638, 0.8362, 0.0817]]}}, "values": {"formation_energy_eV_per_atom": -1.953, "energy_above_hull_meV_per_atom": 2, "band_gap_eV": 1.89, "density_g_per_cm3": 5.71, "volume_Å3_per_atom": 23.46, "magnetic_order_without_4f_moments": "none", "dimensions_of_bonding": 3, "is_polar": false, "nearest_neighbours_Å": {"Li–Se": 2.81, "Dy–Se": 2.86, "Pm–Se": 2.91}, "neighbours": {"Li1": "6 Se at 2.81 Å [LiSe₆ octahedron]", "Li2": "6 Se (2 at 2.86 and 4 at 2.87 Å) [LiSe₆ octahedron]", "Pm": "6 Se at 2.91 Å [PmSe₆ octahedron]", "Dy": "6 Se at 2.86 Å [DySe₆ octahedron]", "Se1": "3 Li at 2.86 Å and 3 Dy at 2.86 Å", "Se2": "3 Li (1 at 2.81 and 2 at 2.87 Å), 2 Dy at 2.86 Å and 1 Pm at 2.91 Å"}, "lowest_mixture_of_other_formulas": [{"formula": "LiDySe2", "space_group": "R-3m", "share_of_atoms": 0.75, "formation_energy_eV_per_atom": -1.963, "structure_is_from": "the Materials Project"}, {"formula": "LiPmSe2", "space_group": "R-3m", "share_of_atoms": 0.25, "formation_energy_eV_per_atom": -1.931, "structure_is_by_analogy": true}], "energy_above_that_mixture_meV_per_atom": 2}, "notes_on_the_results": {"notes": ["Through its 6 Se, Li1 shares edges with 6 Li and 6 Dy, and corners with 6 Pm. Through its 6 Se, Li2 shares edges with 6 Li, 2 Pm and 4 Dy, and corners with 6 Dy. Through its 6 Se, Pm shares edges with 6 Li and 6 Dy, and corners with 6 Li. Through its 6 Se, Dy shares edges with 6 Li, 2 Pm and 4 Dy, and corners with 6 Li.", "No moments survive from a start with parallel spins.", "Whether the band gap is direct is left open, since the calculated cell is nearly 4 copies of a smaller one, whose bands it folds together."]}, "run_times": {"relaxation_and_ground_state": ["The learned potential PET-OMat, first guess at the structure, which DFT may not use (16 atoms): 12 s on 4 vCPUs (AMD EPYC).", "Our DFT code, r²SCAN single point, 2 runs (16 atoms): 19 s (3×3×3 k-mesh, spin-polarised) and 20 s (5×5×5 k-mesh) on 4 vCPUs (Intel Xeon).", "Our DFT code, r²SCAN relaxation (16 atoms, 3×3×3 k-mesh, 6 steps): 21 s on 4 vCPUs (Intel Xeon).", "Our DFT code, r²SCAN single point with band energies (16 atoms, 3×3×3 k-mesh, bands at 35 k-points): 11 s on 16 vCPUs (Intel Xeon).", "Our DFT code, r²SCAN single point with band energies, 2 runs (16 atoms, 3×3×3 k-mesh): 11 s (bands at 3 k-points) and 17 s (bands at 15 k-points) on 4 vCPUs (Intel Xeon).", "Together these used 9.6 vCPU-minutes."]}}